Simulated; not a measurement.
{"formula": "CuSeS", "space_group": "P2_13", "property": "band gap", "method": {"name": "HSE06, without phonons or spin–orbit coupling", "program": "dft", "known_error": "In our tests HSE06 closed several narrow gaps, of up to 0.3 eV, and an optical one of 0.75 eV. A zero can also be false where the real crystal has a lower symmetry."}, "notes": ["The calculation keeps the crystal's symmetry, so it could miss a gap that needs orbitals or charges to order, or atoms to pair."], "structure": {"cell": {"a": 5.962}, "sites": [["Cu", "4a", 0.0122, 0.0122, 0.0122], ["Se", "4a", 0.3916, 0.3916, 0.3916], ["S", "4a", 0.6032, 0.6032, 0.6032]], "relaxed_in": "r²SCAN", "starting_structure": "a calculated one from the Alexandria database"}, "values": {"band_gap_eV": 0.0}, "measured": ["Measured on CuSSe (phase not stated): band gap 0 eV (a metal, no gap)."], "ground_state": {"method": "r²SCAN", "program": "dft", "energy_above_hull_meV_per_atom": 58, "band_gap_eV": 0.0, "magnetic_order": "none"}, "run_times": {"this_property": ["HSE06 single point with band energies (12 atoms, 5×5×5 k-mesh, bands at 4 k-points): 1.7 min on 16 vCPUs (Intel Xeon).", "HSE06 single point (12 atoms, 5×5×5 k-mesh): 53 s on 16 vCPUs (Intel Xeon).", "Together these used 41 vCPU-minutes."]}}